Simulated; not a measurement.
{"formula": "Ba8AgBi5", "space_group": "I-4", "property": "effective masses", "method": {"name": "r²SCAN+rVV10 without spin–orbit coupling or phonons, as the bare bands' conductivity masses, averaged over each edge's carriers at 300 K", "program": "The DFT code and BoltzTraP2 26.3.1", "known_error": "Without spin–orbit coupling, masses in compounds of Tl, Pb, Bi, Po or At can be far off, and in our tests on two lead chalcogenides were about four times the measured ones or more."}, "notes": ["A carrier's mass is the harmonic mean over directions.", "The distance to the next band is the least at one k-point, among the states within 0.1 eV of the edge.", "Spin–orbit coupling on its heavy atoms can change the masses markedly.", "Coordinates of k are in the reciprocal axes of the conventional cell.", "The remaining notes are on the crystal's structure and ground state.", "The ground state's two gaps alone don't show whether spin–orbit coupling has inverted the bands.", "With spin–orbit coupling a gap in r²SCAN+rVV10 is usually too narrow, unless the bands are inverted, so it needn't be nearer the real one than the gap without."], "caution": "The crystal's structure or ground state is in some doubt; see the notes after the results.", "values": {"electron_mass_mₑ": 1.5, "electron_masses_by_direction_mₑ": {"in the ab plane": 8.2, "along c": 0.55}, "electron_density_of_states_mass_mₑ": 6.3, "effective_density_of_conduction_states_at_300_K_per_cm3": 4e+20, "conduction_bottom_at": "zone-boundary point k = (0.5, 0, 0.5)", "distance_to_the_next_conduction_band_eV": 0.03, "hole_mass_mₑ": 1.3, "hole_masses_by_direction_mₑ": {"in the ab plane": 1.1, "along c": 1.9}, "hole_density_of_states_mass_mₑ": 3.1, "effective_density_of_valence_states_at_300_K_per_cm3": 1.4e+20, "valence_top_at": "near k = (0.29, 0.04, 0)", "distance_to_the_next_valence_band_eV": 0.0}, "structure": {"cell": {"a": 10.583, "c": 10.557}, "sites": [["Ba", "8g", 0.0741, 0.1823, 0.312], ["Ba", "8g", 0.0751, 0.3301, 0.9492], ["Ag", "2a", 0, 0, 0], ["Bi", "2c", 0, 0.5, 0.25], ["Bi", "8g", 0.1294, 0.2515, 0.6296]], "relaxed_in": "r²SCAN+rVV10", "starting_structure": "a calculated one from the Alexandria database"}, "ground_state": {"method": "r²SCAN+rVV10", "program": "dft", "energy_above_hull_meV_per_atom": 1, "magnetic_order": "none"}, "notes_on_the_results": {"notes": ["The remaining notes are on the crystal's structure and ground state.", "At its size, the gap in r²SCAN+rVV10 is typically 20 to 40% too narrow, by our tests, and can be under half the real one."]}, "run_times": {"this_property": ["r²SCAN+rVV10 single point with band energies, 6 runs (14 atoms, 45 k-points): from 11 s (bands at 18 k-points) to 2.0 min (bands at 320 k-points) on 16 vCPUs (AMD EPYC), summing to 8.2 min.", "r²SCAN+rVV10 single point with band energies (14 atoms, 45 k-points, bands at 1 k-point): 24 s on 4 vCPUs (AMD EPYC).", "BoltzTraP2, band interpolation and Boltzmann transport (14 atoms, 8 bands, 612 irreducible k-points): 10 s on 4 vCPUs (AMD EPYC).", "Together these used 2.2 vCPU-hours."]}}